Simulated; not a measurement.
{"material": "amorphous Sb₂₂Te₇₈", "family": "infrared chalcogenide glasses", "design": {"base": "Te", "second": "Sb", "second_percent": 22, "third": null, "third_percent": 0, "fourth": null, "fourth_percent": 0}, "nominal_atomic_percent": {"Sb": 22.0, "Te": 78.0}, "method": "One cell of this glass, which learned potentials quenched from the melt and DFT then relaxed. One cell's values scatter about the glass's. The melts were cooled under a load, which was chosen to bring six trial glasses near their measured densities. So fast a quench leaves more disorder than a real glass has, and the composition may really crystallise or unmix. VASP then calculated the cells in r²SCAN+rVV10 at one k-point, without spin. A cell counts as relaxed if no force is over 0.15 eV/Å. A learned potential proposes how the ions follow a strain or a field, and directions in which it slides are pinned. That can leave one cell's modulus a fifth too high. The moduli are Voigt's averages, an upper bound. Neighbours are counted within 0.4 Å of the sum of their covalent radii but not across four-membered rings, and their means are over the atoms. The mean bond length averages each kind of bond's median. The formation energy is from the elements' crystals and molecules, whose runs had their own cutoff and k-meshes, with no correction. The electrons' responses are plain r²SCAN's. The spectrum is of independent electrons on a finer mesh, with the empty bands raised by HSE06's shift. Tauc's line is fitted where α is 100,000 to 400,000 per cm. The index is at 1550 nm, from that spectrum alone. The index leaves out the defects' absorption, below the Tauc gap or under 0.25 eV in r²SCAN. A nearly gapless cell's index can be a fifth from the others'.", "check_against_measurements": {"summary": "Against measurements on chalcogenide films and glasses, this method's mean error, and its root-mean-square error in a change, were: density 3% low and 4% (32 cases, and 1 with no value); Young's modulus 14% low and 20% (32 cases); index 7% high and 11% (18 cases); dielectric constant κ 4% high and 24% (8 cases, and 2 with no value); Tauc gap 22% low and 29% (27 cases). Over amorphous materials of all sorts, they were 1% high and 2% for 50 bond lengths, and 1% high and 13% for 53 coordination numbers. Between like materials the Tauc gap did no better than predicting no change. There were too few cases to judge dielectric constant κ. No formation energy or thermal conductivity was compared.", "properties": {"density": {"bar": "met", "least_change_taken_as_resolved": "10%"}, "Young's modulus": {"bar": "missed, with an error in a change of 20%, against a bar of 13% and 44% for predicting no change", "least_change_taken_as_resolved": "22%"}, "refractive index": {"bar": "missed, with an error in a change of 11%, against a bar of 3.5% and 22% for predicting no change", "least_change_taken_as_resolved": "13%"}, "mean bond length": {"bar": "missed, with an error in a change of 2.7% among films, against a bar of 2% and 22% for predicting no change", "least_change_taken_as_resolved": "4%"}, "mean coordination number": {"bar": "missed, with an error in a change of 13% (15% among films), against a bar of 10% and 69% for predicting no change", "least_change_taken_as_resolved": "17%"}}, "failed": {"Tauc gap, between like materials": "an error in a change of 29%, against a bar of 9% and 24% for predicting no change"}}, "atoms_in_the_cell": {"Sb": 22, "Te": 78}, "density_g_per_cm3": 5.884, "youngs_modulus_gpa": 20.63, "mean_coordination": 2.52, "mean_bond_length_angstrom": 2.889, "formation_energy_ev_per_atom": 0.05, "bulk_modulus_gpa": 18.939, "shear_modulus_gpa": 7.823, "failures": [], "structure_from_the_learned_potential": {"cubic_cell_side_angstrom": 15.104, "positions_angstrom": {"Sb": [[12.41, 5.657, 7.025], [8.452, 7.927, 2.144], [12.814, 11.854, 0.212], [0.278, 0.045, 9.103], [5.494, 11.762, 9.788], [4.744, 10.759, 2.279], [7.929, 0.453, 2.724], [8.498, 5.054, 6.196], [3.025, 6.781, 7.74], [4.826, 2.266, 1.443], [11.617, 1.783, 7.865], [1.309, 7.657, 0.482], [3.519, 2.028, 10.562], [9.353, 3.965, 2.414], [11.577, 0.603, 4.015], [12.884, 0.941, 12.646], [7.549, 10.693, 14.083], [5.655, 7.955, 5.173], [12.334, 7.391, 14.201], [14.109, 9.945, 11.079], [2.052, 10.159, 5.388], [10.709, 12.341, 6.287]], "Te": [[13.865, 3.304, 6.364], [2.19, 2.387, 3.216], [0.939, 0.386, 4.794], [1.364, 3.163, 12.167], [0.375, 2.439, 1.11], [3.677, 4.926, 5.369], [11.458, 2.284, 0.967], [5.244, 1.767, 13.009], [12.825, 14.59, 6.397], [2.558, 4.827, 14.719], [14.017, 7.343, 9.76], [10.04, 0.102, 9.809], [4.067, 6.206, 12.754], [6.591, 5.687, 13.836], [4.4, 14.944, 7.044], [8.424, 13.483, 7.554], [10.731, 13.774, 14.788], [10.715, 6.032, 4.742], [5.755, 0.033, 9.404], [14.638, 12.402, 13.018], [7.702, 2.058, 8.837], [13.523, 8.08, 3.121], [9.635, 9.495, 5.989], [5.777, 5.996, 9.081], [9.505, 12.593, 12.52], [5.258, 9.071, 10.812], [13.653, 14.272, 1.41], [13.791, 2.204, 10.189], [13.016, 3.045, 3.651], [14.959, 7.698, 13.146], [11.574, 5.353, 12.319], [9.532, 1.721, 5.655], [1.845, 7.459, 10.273], [4.336, 14.497, 0.536], [11.307, 9.404, 12.254], [12.292, 9.185, 7.128], [4.139, 5.167, 1.895], [1.628, 10.999, 9.962], [13.954, 5.947, 1.408], [11.523, 10.594, 2.987], [6.705, 13.34, 1.367], [0.491, 7.54, 6.448], [3.567, 12.493, 4.302], [1.201, 5.837, 4.395], [7.016, 3.639, 11.953], [6.037, 12.845, 5.836], [8.287, 11.351, 9.559], [11.014, 7.469, 10.186], [5.321, 12.708, 12.48], [1.986, 1.986, 7.825], [13.061, 3.575, 14.114], [4.179, 9.566, 7.149], [7.389, 14.584, 12.557], [9.872, 9.842, 0.413], [13.43, 10.921, 5.134], [2.321, 14.578, 11.014], [2.5, 11.5, 0.349], [6.165, 8.433, 0.516], [0.257, 10.073, 1.774], [0.777, 11.881, 7.516], [9.843, 12.818, 3.647], [7.697, 2.323, 0.583], [9.549, 5.878, 0.396], [0.672, 13.356, 3.074], [7.899, 9.01, 11.754], [3.219, 9.261, 13.907], [1.596, 4.692, 9.326], [7.04, 5.495, 3.669], [10.441, 4.523, 8.769], [13.005, 13.508, 11.034], [7.194, 10.156, 4.201], [7.756, 7.588, 7.575], [1.33, 0.961, 14.021], [5.586, 3.633, 7.639], [3.421, 8.424, 3.222], [10.244, 1.75, 12.066], [5.7, 1.547, 4.001], [12.252, 11.324, 9.126]]}}, "structure_relaxed_by_dft": {"cubic_cell_side_angstrom": 15.276, "positions_angstrom": {"Sb": [[12.498, 5.66, 7.121], [8.595, 7.918, 1.958], [13.065, 12.278, 0.105], [0.318, 0.035, 9.28], [5.614, 11.768, 9.97], [4.923, 10.8, 2.223], [7.428, 14.958, 3.941], [8.547, 5.115, 6.276], [3.014, 6.852, 7.832], [5.524, 2.16, 1.411], [11.695, 1.795, 7.862], [1.15, 7.744, 0.436], [3.533, 2.13, 10.759], [9.542, 3.954, 2.488], [11.587, 0.693, 4.006], [13.026, 0.996, 12.654], [7.763, 10.9, 14.3], [5.686, 8.063, 5.067], [12.341, 7.025, 14.2], [14.197, 10.271, 10.947], [2.141, 10.311, 5.324], [10.773, 12.555, 6.199]], "Te": [[13.967, 3.379, 6.247], [2.289, 2.156, 3.112], [0.887, 0.383, 4.818], [1.379, 3.259, 12.374], [0.394, 2.646, 1.085], [4.0, 5.106, 5.43], [11.782, 2.416, 0.757], [5.424, 1.775, 13.166], [12.939, 14.841, 6.253], [2.479, 4.983, 14.993], [14.165, 7.664, 9.81], [10.128, 0.092, 9.792], [4.04, 6.403, 12.93], [6.589, 5.769, 14.02], [4.216, 15.203, 7.219], [8.472, 13.527, 7.637], [10.994, 14.174, 14.778], [10.802, 6.191, 4.915], [5.765, 0.099, 9.489], [14.998, 12.83, 13.298], [7.733, 2.057, 8.908], [13.655, 8.216, 3.502], [9.726, 9.722, 6.002], [5.859, 6.231, 9.245], [9.711, 12.722, 12.748], [5.349, 9.175, 11.123], [13.865, 14.533, 1.661], [13.921, 2.218, 10.165], [13.084, 3.164, 3.499], [14.993, 7.705, 13.312], [11.688, 5.338, 12.034], [9.567, 1.856, 5.67], [1.812, 7.595, 10.37], [4.449, 14.816, 0.731], [11.183, 9.223, 12.625], [12.272, 9.289, 7.157], [3.927, 4.961, 2.089], [1.461, 11.229, 9.943], [14.407, 6.002, 2.07], [11.851, 10.682, 3.011], [6.71, 13.419, 1.541], [0.556, 7.536, 6.295], [3.625, 12.657, 4.171], [1.321, 5.48, 4.582], [7.031, 3.771, 12.105], [5.951, 13.055, 5.871], [8.407, 11.382, 9.682], [11.155, 7.672, 10.272], [5.538, 12.806, 12.667], [2.039, 1.994, 7.983], [13.252, 3.82, 14.131], [4.282, 9.67, 7.06], [7.509, 14.766, 12.751], [10.131, 9.948, 0.384], [13.594, 11.16, 5.183], [2.356, 14.865, 11.261], [2.311, 11.579, 0.271], [6.259, 8.547, 0.444], [0.224, 10.266, 1.702], [1.063, 12.246, 7.448], [10.136, 13.107, 3.459], [8.316, 1.498, 1.382], [9.454, 5.686, 0.229], [0.38, 13.287, 3.395], [8.064, 9.138, 11.987], [3.143, 9.209, 14.059], [1.585, 4.882, 9.466], [7.262, 5.411, 3.63], [10.522, 4.469, 8.772], [13.28, 13.711, 11.247], [7.282, 10.266, 3.969], [7.778, 7.714, 7.567], [1.329, 1.093, 14.207], [5.728, 3.834, 7.818], [3.449, 8.483, 3.197], [10.361, 1.721, 12.055], [5.345, 1.609, 4.205], [12.411, 11.467, 9.049]]}}, "run_times": ["melt and quench on a learned NEP in LAMMPS, and an anneal on PET-MAD-S 1.6, 6 runs (100 atoms): 604 to 1,036 s each on 4 vCPUs (Intel Xeon).", "r²SCAN+rVV10 relaxation in VASP, 6 runs (100 atoms): 1,411 to 2,833 s each on 16 vCPUs (AMD EPYC, Intel Xeon).", "a step, with no result, 4 runs: 147 to 237 s each on 16 vCPUs (AMD EPYC, Intel Xeon).", "r²SCAN+rVV10 elastic constants in VASP, 6 runs (100 atoms): 1,376 to 2,138 s each on 16 vCPUs (AMD EPYC, Intel Xeon).", "HSE06 levels in VASP, 4 runs (100 atoms): 206 to 456 s each on 16 vCPUs (AMD EPYC).", "r²SCAN optical spectrum in VASP, 4 runs (100 atoms): 561 to 1,179 s each on 16 vCPUs (AMD EPYC)."]}